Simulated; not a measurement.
{"film": "borophosphosilicate glass with three B and two P to 14 Si", "guest": "Nb", "method": "Plane-wave PAW DFT in our DFT code, at Γ, in fixed periodic cells with one added atom of the guest. Many starts were proposed by a learned potential, and r²SCAN found every structure here, with a cutoff of 330 eV, coarse grids and a held total spin. Energies are single points at those structures, with a free spin and the program's search for lower electronic states, in r²SCAN, r²SCAN+rVV10 and PBEsol at 570 eV, and in HSE06 and DD-PBE0 at 510 eV. (The cutoffs are smooth, and the program's warnings quote their upper ends, 10% higher.) Another method may prefer another site, spin or path than r²SCAN's. DD-PBE0 is PBE0 with 1/ε∞ of exact exchange, here 0.46. A full shell with a wide gap was tested for a magnetic state only in r²SCAN. There is no spin–orbit coupling, and no thermal or zero-point term. A cell's highest filled and lowest empty Kohn–Sham levels are given where they lie at the guest, shifted for its images, which can put them outside the gap.", "cells": "The film is modelled by 5 periodic cells, with no surface, which were chosen from 12 for a low energy and a wide gap. Each was built from chosen groups, with no dangling bond, by Wooten, Winer and Weaire's bond switching on our own rough springs, at a chosen 2.18 g/cm³, so its chemistry is assumed, and a deposited film has more defects. The learned potential PET-MAD-S 1.6 then relaxed each, with or without a brief anneal, and kept whichever of 40 or more local disturbances lowered it, and r²SCAN+rVV10 relaxed it to zero stress. This record uses 2 of them.", "check_against_measurements": "We found no measured energy of solution or charge level to check these against. Ten ions' bonds in silica, two silicate glasses and As₂Se₃ were a mean of 3.7% from those in X-ray absorption, and mostly too long, which missed our mark of 3%. The measured ions have compensating charges nearby, which these lack, and six are in a glass of another composition.", "known_errors": "Cells scatter by a median 0.14 eV, and in 10 trials another seed's first search moved the stablest energy by a mean of 0.15 eV (each about 6% of a typical one), and at worst by 0.65 eV. In cells four times as large, 9 energies at charge +1 moved by a mean of 0.02 eV (about 1%), 16 at +2 by 0.10 eV (2%), and 10 at higher charges by 0.25 eV (5%), and at worst by 0.53 eV. About a tenth of charged sites have a potential that is centred away from the guest, and can be further off. VASP's r²SCAN, at the same structures, differed from 21 energies of solution by a mean of 0.04 eV (1.5%). A search twice as hard found a site over 0.1 eV lower for 16 of 81 charges, and ended that much higher for 3. Real films have rarer and deeper sites, and other defects, than a few small cells do, and their density may differ.", "film_alone": {"atoms_in_a_cell": {"Si": 28, "B": 6, "P": 4, "O": 75}, "density_g_per_cm3": 2.26, "r²SCAN_permittivity_at_Γ_as_a_median_of_three_cells": {"static": 3.95, "optical": 2.19}, "gap_at_Γ_eV": {"r²SCAN": 5.89, "r²SCAN+rVV10": 5.76, "PBEsol": 5.25, "HSE06": 7.01, "DD-PBE0": 9.91}}, "definitions": "An energy of solution is that of moving one atom from its own crystal (bcc Nb, relaxed in each semilocal method on a dense mesh), or from the vacuum, to the lowest site found in a cell. Any electrons go to or from the middle of that method's gap. A real contact sets another Fermi level, and each eV higher adds the charge × 1 eV, so a negative energy needn't mean that the metal dissolves. A charge is the whole cell's, and needn't be the guest's oxidation state. Its images are corrected by Kumagai and Oba's scheme. Charges from 0 to +3 were tried. A learned potential relaxed over 100 starts in a cell, in its voids and its bonds, and at each charge r²SCAN relaxed the lowest few and some others. The guest replaces no atom, so a slow reaction with the film could end lower. A charge has values only if r²SCAN leaves no loose electron, hole or spin in the film in at least half of the cells, though the film's own bonds may take up or give a pair of electrons. A level under 0 or over the gap lies in a band. Two of the film's atoms count as bonded up to 0.33 Å over their covalent radii's sum, unless both are Si, Ge, B or P and they share two or more N, O or C neighbours. A bond is listed as broken or made only if their distance also changes by over 0.5 Å, and a metal's contacts with metals, Si or Ge aren't listed.", "stablest_charge_at_mid-gap": {"r²SCAN": "0", "r²SCAN+rVV10": "0", "PBEsol": "0", "HSE06": "0", "DD-PBE0": "+1"}, "its_mean_energy_of_solution_eV": {"from_its_crystal": {"r²SCAN": 0.65, "r²SCAN+rVV10": 0.6, "PBEsol": 1.12}, "from_the_free_atom": {"r²SCAN": -5.77, "r²SCAN+rVV10": -6.16, "PBEsol": -6.58, "HSE06": -5.16, "DD-PBE0": -4.72}}, "references'_moments_μB": {"the_free_atom": 5.0}, "mean_charge_levels_over_the_valence_edge_eV": {"r²SCAN": {"+3/+2": 0.81, "+2/+1": 1.52, "+1/0": 2.56}, "r²SCAN+rVV10": {"+3/+2": 0.79, "+2/+1": 1.54, "+1/0": 2.55}, "PBEsol": {"+3/+2": 0.55, "+2/+1": 1.15, "+1/0": 2.55}, "HSE06": {"+3/+2": 1.73, "+2/+1": 2.52, "+1/0": 3.49}, "DD-PBE0": {"+3/+2": 3.56, "+2/+1": 4.67, "+1/0": 5.18}}, "methods_agree_on": {"the_stablest_charge": false, "the_sign_from_its_crystal": true, "the_sign_from_the_free_atom": true}, "by_charge": {"0": {"mean_from_its_crystal_eV": {"r²SCAN": 0.65, "r²SCAN+rVV10": 0.6, "PBEsol": 1.12}, "mean_from_the_free_atom_eV": {"r²SCAN": -5.77, "r²SCAN+rVV10": -6.16, "PBEsol": -6.58, "HSE06": -5.16, "DD-PBE0": -4.49}, "r²SCAN_lowest_sites": {"cell 1": {"from_its_crystal_eV": 0.58, "film's_bonds_changed": {"broken": {"P–O": 3}}, "neighbours_Å": "O 1.86, O 1.90, O 1.91, O 1.95", "guest's_Bader_charge_e": 2.55, "cell's_moment_μB": 1.0, "guest's_Hirshfeld_moment_μB": 0.04, "highest_filled_level": {"over_the_film's_valence_edge_eV": 2.27, "share_on_the_guest": 0.05}, "lowest_empty_level": {"over_the_film's_valence_edge_eV": 3.97, "share_on_the_guest": 0.16}, "atoms_within_3.6_Å_of_the_guest_xyz": "O -1.31 1.19 0.58; O 0.56 -0.59 1.72; O 1.69 0.61 -0.65; O -0.78 -0.68 -1.66; P -0.95 -2.07 -0.75; B -2.34 1.98 0.17; Si 2.53 1.94 -0.30; O 2.04 2.53 1.11; Si 0.86 -1.33 3.11; O -2.89 1.72 -1.06"}, "cell 2": {"from_its_crystal_eV": 0.72, "film's_bonds_changed": {"broken": {"P–O": 3}}, "neighbours_Å": "O 1.89, O 1.92, O 1.94, O 1.94, O 2.49", "guest's_Bader_charge_e": 2.61, "cell's_moment_μB": 1.0, "guest's_Hirshfeld_moment_μB": 0.05, "highest_filled_level": {"over_the_film's_valence_edge_eV": 2.64, "share_on_the_guest": 0.06}, "lowest_empty_level": {"over_the_film's_valence_edge_eV": 4.27, "share_on_the_guest": 0.27}, "atoms_within_3.6_Å_of_the_guest_xyz": "O 1.02 1.56 0.34; O 1.34 -0.74 -1.16; O -1.38 0.45 -1.28; O -0.86 -0.31 1.71; P 0.45 -1.31 2.00; O -1.00 -2.24 -0.43; Si 2.60 1.87 0.51; Si -2.47 -0.29 -2.19; Si 2.00 -2.07 -1.69; O 3.50 0.56 0.11"}}}, "+1": {"mean_from_its_crystal_eV": {"r²SCAN": 1.04, "r²SCAN+rVV10": 0.93, "PBEsol": 1.2}, "mean_from_the_free_atom_eV": {"r²SCAN": -5.38, "r²SCAN+rVV10": -5.83, "PBEsol": -6.5, "HSE06": -5.14, "DD-PBE0": -4.72}, "r²SCAN_lowest_sites": {"cell 1": {"from_its_crystal_eV": 1.33, "charge_correction_in_that_eV": 0.42, "film's_bonds_changed": {"broken": {"P–O": 3}, "made": {"P–O": 1}}, "neighbours_Å": "O 1.86, O 1.88, O 1.91, O 2.00, O 2.71", "guest's_Bader_charge_e": 2.63, "cell's_moment_μB": 0, "highest_filled_level": {"over_the_film's_valence_edge_eV": 0.87, "share_on_the_guest": 0.21}, "lowest_empty_level": {"over_the_film's_valence_edge_eV": 3.07, "share_on_the_guest": 0.47}, "atoms_within_3.6_Å_of_the_guest_xyz": "O 0.33 1.60 0.90; O -1.81 0.47 -0.24; O 0.72 0.07 -1.77; O 1.03 -1.22 1.20; P -0.33 -1.55 2.01; O -0.58 -2.34 -1.23; Si -2.99 0.78 0.83; Si 1.58 2.28 1.69; O 2.80 1.31 1.31; Si 0.35 -0.09 -3.35"}, "cell 2": {"from_its_crystal_eV": 0.75, "charge_correction_in_that_eV": 0.47, "film's_bonds_changed": {"broken": {"P–O": 3}, "made": {"P–O": 1}}, "neighbours_Å": "O 1.86, O 1.89, O 1.89, O 1.98", "guest's_Bader_charge_e": 2.57, "cell's_moment_μB": 0, "highest_filled_level": {"over_the_film's_valence_edge_eV": 0.62, "share_on_the_guest": 0.24}, "lowest_empty_level": {"over_the_film's_valence_edge_eV": 3.52, "share_on_the_guest": 0.56}, "atoms_within_3.6_Å_of_the_guest_xyz": "O 1.09 1.36 0.64; O -1.28 0.44 -1.32; O 1.26 -0.88 -1.10; O -1.27 -0.67 1.36; P -0.34 -2.00 1.39; O -1.08 -2.84 -0.04; Si -2.42 -0.39 -2.13; Si 2.70 1.69 0.69; Si 1.98 -2.22 -1.60; O 3.52 0.33 0.28"}}}, "+2": {"mean_from_its_crystal_eV": {"r²SCAN": 2.46, "r²SCAN+rVV10": 2.28, "PBEsol": 2.68}, "mean_from_the_free_atom_eV": {"r²SCAN": -3.96, "r²SCAN+rVV10": -4.48, "PBEsol": -5.02, "HSE06": -4.16, "DD-PBE0": -4.43}, "r²SCAN_lowest_sites": {"cell 1": {"from_its_crystal_eV": 2.54, "charge_correction_in_that_eV": 1.58, "film's_bonds_changed": {"broken": {"Si–O": 1, "P–O": 1}, "made": {"Si–O": 1}}, "neighbours_Å": "O 1.69, O 2.15, O 2.27, O 2.41, O 2.49, P 2.62", "guest's_Bader_charge_e": 2.22, "cell's_moment_μB": 1.0, "guest's_Hirshfeld_moment_μB": 0.85, "highest_filled_level": {"over_the_film's_valence_edge_eV": 0.3, "share_on_the_guest": 0.71}, "lowest_empty_level": {"over_the_film's_valence_edge_eV": 2.4, "share_on_the_guest": 0.65}, "atoms_within_3.6_Å_of_the_guest_xyz": "O -1.07 -0.16 1.29; O 0.87 1.89 0.55; O 1.15 -0.14 -1.95; O 2.03 -0.09 1.30; O -0.22 -2.36 -0.78; P -1.69 1.68 -1.09; Si 2.30 1.55 1.35; O -2.32 -1.39 -1.82; O 2.18 -2.45 0.19; Si -0.12 3.21 0.78; Si -1.87 -2.62 -0.85; O -1.22 3.07 -0.42; Si 1.26 -3.05 -0.96; Si 2.94 -1.48 1.22; O -1.41 1.90 -2.61; O -2.44 -2.51 0.64"}, "cell 2": {"from_its_crystal_eV": 2.38, "charge_correction_in_that_eV": 1.66, "film's_bonds_changed": {"broken": {"Si–O": 1, "P–O": 2}, "made": {"Si–O": 1, "P–O": 1}}, "neighbours_Å": "O 1.87, O 1.92, O 2.00, O 2.15, O 2.36, O 2.61", "guest's_Bader_charge_e": 2.5, "cell's_moment_μB": 1.0, "guest's_Hirshfeld_moment_μB": 0.81, "highest_filled_level": {"over_the_film's_valence_edge_eV": 0.81, "share_on_the_guest": 0.66}, "lowest_empty_level": {"over_the_film's_valence_edge_eV": 2.1, "share_on_the_guest": 0.65}, "atoms_within_3.6_Å_of_the_guest_xyz": "O 0.78 0.58 1.60; O -1.86 0.45 -0.08; O -0.71 -1.63 0.91; O -0.24 0.22 -2.13; O 1.64 -1.61 -0.53; O 1.17 2.27 -0.54; Si -2.97 -0.71 -0.38; P -0.39 -2.14 2.38; O -2.31 -1.93 -1.26; Si 2.26 1.02 2.15; P -0.34 1.47 -2.96; Si 1.77 -2.79 0.68; O 1.22 -2.34 2.15; Si -0.02 3.35 -0.90; O -0.85 2.67 -2.13; O -0.93 3.43 0.39"}}}, "+3": {"mean_from_its_crystal_eV": {"r²SCAN": 4.6, "r²SCAN+rVV10": 4.37, "PBEsol": 4.75}, "mean_from_the_free_atom_eV": {"r²SCAN": -1.82, "r²SCAN+rVV10": -2.39, "PBEsol": -2.95, "HSE06": -2.39, "DD-PBE0": -3.04}, "r²SCAN_lowest_sites": {"cell 1": {"from_its_crystal_eV": 4.55, "charge_correction_in_that_eV": 3.49, "film's_bonds_changed": {"broken": {"Si–O": 1}, "made": {"Si–O": 1}}, "neighbours_Å": "O 2.03, O 2.15, O 2.20, O 2.21, O 2.26, O 2.33", "guest's_Bader_charge_e": 2.15, "cell's_moment_μB": 2.0, "guest's_Hirshfeld_moment_μB": 1.63, "highest_filled_level": {"over_the_film's_valence_edge_eV": -0.31, "share_on_the_guest": 0.69}, "lowest_empty_level": {"over_the_film's_valence_edge_eV": 0.88, "share_on_the_guest": 0.7}, "atoms_within_3.6_Å_of_the_guest_xyz": "O -1.31 1.52 -0.34; O -0.33 -1.31 1.67; O 1.74 -1.35 -0.05; O -0.44 -1.84 -1.15; O 0.97 0.55 -1.96; O 1.81 1.02 1.06; Si 1.15 -2.27 -1.32; Si 2.71 -0.39 0.97; Si -2.12 -1.80 -1.31; O -2.71 -1.46 0.17; O -2.34 -0.57 -2.32; P -1.89 2.62 -1.20; P -0.51 -2.75 2.08; P 1.94 -0.09 -2.93; O 0.88 3.39 0.29; Si 2.10 2.69 1.09"}, "cell 2": {"from_its_crystal_eV": 4.65, "charge_correction_in_that_eV": 3.72, "film's_bonds_changed": {"broken": {"Si–O": 1, "P–O": 2}, "made": {"Si–O": 1, "P–O": 1}}, "neighbours_Å": "O 1.81, O 1.85, O 1.88, O 1.99, O 2.19", "guest's_Bader_charge_e": 2.92, "cell's_moment_μB": 0, "lowest_empty_level": {"over_the_film's_valence_edge_eV": 0.35, "share_on_the_guest": 0.64}, "atoms_within_3.6_Å_of_the_guest_xyz": "O 0.74 1.10 1.23; O -1.77 0.02 0.57; O 1.20 -1.11 -0.92; O -0.39 0.93 -1.71; O 0.28 -1.60 1.47; O -2.14 -1.93 -0.94; Si -3.01 -0.79 -0.15; Si 2.14 1.43 2.08; Si 2.28 -1.34 -2.14; O 1.29 3.14 -0.48; P -0.39 2.02 -2.79; O 3.01 0.08 1.82"}}}}, "doubts": ["Some of these results are doubtful; see the notes after them."], "notes_on_the_results": {"doubts": ["No lower charge than the stablest was tried.", "At charge +3, the cells' sites rank quite differently in PBEsol and DD-PBE0 than in r²SCAN, so the mean there is probably too high, and its levels unsure."]}, "run_times": ["the guest's starting places, by geometry alone, 2 runs: 12 to 18 s each on 4 vCPUs (AMD EPYC 9755).", "relaxations with a learned potential, and not DFT, 16 runs (114 atoms): 6 to 32 s each on one shared H100.", "relaxations at each charge, in r²SCAN at the searches' cutoff, in our DFT code, 2 runs (114 atoms): 282 to 297 s each on one H100.", "single points in r²SCAN, then r²SCAN+rVV10, then PBEsol, with the search for lower states, in our DFT code, 10 runs (113 to 114 atoms): 68 to 434 s each on 8 vCPUs (AMD EPYC, AMD EPYC 9755, Intel Xeon).", "single points in HSE06, then DD-PBE0, with the search for lower states, in our DFT code, 2 runs (113 atoms): 15 to 17 s each on one H200.", "single points in HSE06, then DD-PBE0, with the search for lower states, in our DFT code, 8 runs (114 atoms): 26 to 64 s each on one H100.", "relaxations of the film with the guest taken out, in r²SCAN at the searches' cutoff, in our DFT code, 2 runs (113 atoms): 689 to 1,354 s each on 4 vCPUs (AMD EPYC 9755).", "single points in r²SCAN, with the search for lower states, in our DFT code, 2 runs (113 atoms): 62 to 109 s each on 8 vCPUs (AMD EPYC 9755).", "the free atom in r²SCAN, in our DFT code (1 atoms): 62 s on 8 vCPUs (AMD EPYC).", "the free atom in r²SCAN+rVV10, in our DFT code (1 atoms): 88 s on 8 vCPUs (AMD EPYC).", "the free atom in PBEsol, in our DFT code (1 atoms): 135 s on 8 vCPUs (AMD EPYC).", "the free atom in HSE06, in our DFT code (1 atoms): 79 s on 8 vCPUs (AMD EPYC).", "the free atom in DD-PBE0, in our DFT code (1 atoms): 191 s on 8 vCPUs (AMD EPYC 9755).", "the guest's own crystal, relaxed in r²SCAN, in our DFT code (1 atoms): 11 s on 8 vCPUs (AMD EPYC).", "the guest's own crystal, relaxed in r²SCAN+rVV10, in our DFT code (1 atoms): 13 s on 8 vCPUs (AMD EPYC).", "the guest's own crystal, relaxed in PBEsol, in our DFT code (1 atoms): 10 s on 8 vCPUs (AMD EPYC)."]}